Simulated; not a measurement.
{"formula": "Sc2ZrAg", "space_group": "P4/mmm", "property": "optical response and colour of a metal", "method": {"name": "r²SCAN", "program": "dft", "known_error": "In our tests on 21 metals, its reflectance near 633 nm missed the measured one by 4 percentage points in the median, but by 19 to 28 in copper, TiN and AuAl₂, and in an earlier test by 38 in VN."}, "notes": ["The spectrum is that of independent particles, without local fields or spin–orbit coupling. The free electrons' damping isn't calculated, but taken as 0.1 eV. The transitions between bands are smeared by 0.1 eV, and their lifetimes, which would smooth peaks and dips, are left out.", "A reflectance is a flat surface's at normal incidence, and the colour is that of its mirror reflection in daylight. They and ε are means over polarisations. The film is free-standing and has that mean ε, and the sunlight is AM1.5G. The sphere is far smaller than the wavelength, and a value for a range is a mean over photon energy.", "r²SCAN puts the filled d bands of Ag too high, so any transitions from them begin too low, in a true metal by some tenths of an eV.", "The lowest plasmon is taken as the first energy at which ε₁ rises through zero with an ε₂ under 2, or under 5 if that zero is sharp. The strongest peak of energy loss can lie far higher. Over 8 eV ε₁ often grazes zero, so the plasmon can be many eV wide, and another zero could have counted. Its energy hasn't been tested against measurement."], "structure": {"cell": {"a": 3.243, "c": 8.317}, "sites": [["Sc", "2g", 0, 0, 0.2697], ["Zr", "1c", 0.5, 0.5, 0], ["Ag", "1d", 0.5, 0.5, 0.5]], "relaxed_in": "r²SCAN", "starting_structure": "a calculated one from the Alexandria database"}, "values": {"unscreened_plasma_energy_of_free_electrons_eV": 3.92, "least_unscreened_plasma_energy_over_polarisations_eV": 3.35, "polarisation_of_plasmon_and_onset": "across c", "lowest_plasmon_eV": 13.21, "interband_onset_eV": null, "reflectance_percent": {"450 nm": 52, "550 nm": 57, "633 nm": 59, "650 nm": 59}, "permittivity_at_633_nm": {"ε1": -5.7, "ε2": 18}, "interband_ε2": {"0.5 eV": 45, "0.75 eV": 40, "1 eV": 37, "1.25 eV": 32, "1.5 eV": 23, "2 eV": 18, "3 eV": 11, "5 eV": 4.2}, "plasmonic_quality_−ε1/ε2_at_633_nm": 0.31, "colour_CIELAB": {"L*": 80, "a*": 0, "b*": 5, "C*": 5}, "sunlight_absorbed_by_an_opaque_piece_percent": 39, "daylight_through_a_10_nm_film_percent": 28, "width_of_hyperbolic_range_eV": 0.0, "absorption_of_a_small_sphere_in_water_um2_per_um3": {"400 to 700 nm": 20, "700 to 1350 nm": 5.3}, "mean_interband_ε2_from_800_to_2500_nm": 34}, "ground_state": {"method": "r²SCAN", "program": "dft", "energy_above_hull_meV_per_atom": 29, "magnetic_order": "none"}, "notes_on_the_results": {"notes": ["The free electrons' plasma energy is 3.92 eV (4.2 across c and 3.3 along c). The plasmon is given for light polarised across c, where the crystal conducts best. That polarisation's ε₁ first rises through zero at 5.74 eV, but with an ε₂ of 4.1 that is too damped to count as a plasmon. With such a loss a zero counts only if its width is under a fifth of its energy, and this one's width is 2.59 eV. The lowest zero that is sharp, or has little loss, is the plasmon at 13.21 eV. By axis, the lowest plasmons are: none under 8 eV (a zero at 5.74 eV is too damped) across c and 5.26 eV (a zero at 3.87 eV is too damped) along c.", "Up to 8 eV, the mean ε₂ of the transitions between bands has a local peak of 6.3 at 6.7 eV. For light polarised across c, the ε₂ of the transitions between bands is already over 1 at 0.3 eV, the lowest energy that is looked at, so no onset is given. A clear window, in which it stays under 1 just above the plasmon, is looked for only where the plasmon lies under 5 eV.", "At 633 nm, depending on the polarisation, it reflects 60% across c and 57% along c, a contrast of 3 points.", "The absorption of a small sphere of it in water has no strong, clear peak between 0.5 and 5 eV, but rises to 114 μm² per μm³ by 5 eV. The sphere's plasmon needs ε₁ near −3.5 and a small ε₂.", "From 5.27 eV to 5.64 eV, ε₁ is negative for one polarisation and positive for another, and that is the widest of several such stretches. But to count as hyperbolic it has to be larger in size than ε₂ in both, and no such range is 0.05 eV wide. Within that stretch it comes nearest at 5.40 eV, where ε is −0.85 + 4.2i across c and 0.90 + 4.4i along c."]}, "run_times": {"this_property": ["r²SCAN single point with independent-particle optics (4 atoms, 726 k-points, 363-point k-mesh for the optics, 69 bands, k·p interpolation between the k-points): 29 s on 4 vCPUs (AMD EPYC)."]}}